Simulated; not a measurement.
{"formula": "Sc2CrSbO8", "space_group": "Cmmm", "property": "relaxed structure and formation energy", "method": {"name": "r²SCAN+U (U = 1 eV on Cr)", "program": "dft", "known_error": "On oxides and halides with a U in our tests, it missed measured formation enthalpies by 0.03 eV per atom and volumes by 1% on average. Its competing phases and elements may have used any of our builds. Put on one zero, their energies agreed within 0.13 meV per atom in nine of ten, but about one magnetic run in fifty ended in another state."}, "notes": ["A learned potential took the relaxation's first steps, and DFT finished it. No distortion of lower symmetry was looked for, except any that an order of spins or orbitals brings, so the crystal may be unstable against one.", "The values with spin–orbit coupling rest on a further run, with no atom moved and the spins started along c. All the others leave it out.", "The hull is built from a list of measured and predicted phases of these elements, in the same method. Most of those were relaxed by a learned potential and then loosely by DFT, which in a few left the potential's cell as it was.", "The energies of the metals with a U, and of O₂, F₂ and Cl₂, each have a shift that is fitted to measured formation enthalpies.", "A label such as O1 counts that element's sites, in the structure's order.", "Our list of phases has no other structure of this formula, so none was compared.", "r²SCAN+U can choose the wrong magnetic order, or give one to a crystal that really has none."], "caution": "Some of these results are doubtful; see the notes after them.", "structure": {"cell": {"a": 6.514, "b": 6.727, "c": 6.159}, "sites": [["Sc", "4k", 0, 0, 0.2486], ["Cr", "2b", 0.5, 0, 0], ["Sb", "2c", 0.5, 0, 0.5], ["O", "4g", 0.2269, 0, 0], ["O", "4h", 0.2017, 0, 0.5], ["O", "8n", 0, 0.3141, 0.2423]], "relaxed_in": "r²SCAN+U (U = 1 eV on Cr)", "before_relaxation": {"source": "a calculated one from the Alexandria database", "space_group": "Cmmm", "cell": {"a": 6.587, "b": 6.816, "c": 6.228}, "sites": [["Sc", "4k", 0, 0, 0.2486], ["Cr", "2b", 0.5, 0, 0], ["Sb", "2c", 0.5, 0, 0.5], ["O", "4g", 0.2233, 0, 0], ["O", "4h", 0.2007, 0, 0.5], ["O", "8n", 0, 0.314, 0.2425]]}}, "values": {"formation_energy_eV_per_atom": -2.583, "energy_above_hull_meV_per_atom": 99, "band_gap_eV": 0.41, "gap_is_direct": false, "least_direct_gap_eV": 0.68, "density_g_per_cm3": 4.82, "volume_Å3_per_atom": 11.25, "magnetic_order": "ferromagnetic", "kind_of_order_is_decided_in_this_method": false, "net_moment_μB_per_formula_unit": 1.0, "formation_energy_with_spin_orbit_eV_per_atom": -2.58, "band_gap_with_spin_orbit_eV": 0.41, "dimensions_of_bonding": 3, "is_polar": false, "nearest_neighbours_Å": {"Cr–O": 1.78, "Sb–O": 1.94, "Sc–O": 2.03}, "neighbours": {"Sc": "6 O (2 at 2.03, 2 at 2.11 and 2 at 2.13 Å) [ScO₆ octahedron, angles 81 to 96°]", "Cr": "6 O (2 at 1.78 and 4 at 1.95 Å) [CrO₆ octahedron, angles 80 to 100°]", "Sb": "6 O (2 at 1.94 and 4 at 2.02 Å) [SbO₆ octahedron, angles 76 to 104°]", "O1": "1 Cr at 1.78 Å and 2 Sc at 2.13 Å", "O2": "1 Sb at 1.94 Å and 2 Sc at 2.03 Å", "O3": "1 Cr at 1.95 Å, 1 Sb at 2.02 Å and 1 Sc at 2.11 Å"}, "shortest_distances_of_other_pairs_Å": {"Sc–Sc": 3.06, "Cr–Sb": 3.08, "Sc–Cr": 3.6, "Sc–Sb": 3.61}, "lowest_mixture_of_other_formulas": [{"formula": "ScSbO4", "space_group": "P2_1/c", "share_of_atoms": 0.375, "formation_energy_eV_per_atom": -2.654, "structure_is_from": "OQMD"}, {"formula": "Sc11Sb3O24", "space_group": "P1", "share_of_atoms": 0.264, "formation_energy_eV_per_atom": -3.342, "structure_is_by_analogy": true}, {"formula": "Sc2Cr3O12", "space_group": "R32", "share_of_atoms": 0.236, "formation_energy_eV_per_atom": -2.308, "structure_is_from": "our own calculations"}, {"formula": "CrO2", "space_group": "P4_2/mnm", "share_of_atoms": 0.125, "formation_energy_eV_per_atom": -2.077, "structure_is_from": "the Materials Project"}], "energy_above_that_mixture_meV_per_atom": 99}, "notes_on_the_results": {"notes": ["Another state ties with parallel spins, which are shown by convention.", "Through its 6 O, Sc shares edges with 2 Sc, and corners with 4 Cr and 4 Sb. Through its 6 O, Cr shares edges with 2 Sb, and corners with 8 Sc. Through its 6 O, Sb shares edges with 2 Cr, and corners with 8 Sc.", "The formation energy is relative to hcp Sc (ferromagnetic in r²SCAN, unlike the real metal; the moments lower that metal by about 40 meV per Sc atom), Cr's fitted energy, rhombohedral Sb and O₂'s fitted energy.", "The magnetic order is undecided, since the lowest states are too close to rank with confidence.", "The gap depends on the order: in r²SCAN+U and on the same k-points, another state, with opposed spins and no net moment, has a gap that is 0.09 eV wider.", "Occupations of the d shells' natural orbitals, out of 1 for each spin, with U = 1 eV on Cr: Cr, majority 0.97, 0.48, 0.47, 0.41 × 2 and minority 0.40, 0.38, 0.28, 0.27, 0.10.", "The electrons with a U may settle in several states, and this is the lowest that a search found in this cell.", "The band gap is indirect, from Γ to the zone-boundary point k = (0, 1, 0). Both edges of the gap belong to the majority spin. The least direct gap within one spin lies at Γ. Here k is in the reciprocal axes of the conventional cell.", "In our tests on oxides of tetravalent or pentavalent Cr, so narrow a gap in r²SCAN with a U was typically a quarter of HSE06's. So it may be several times too narrow, though the only one that we could set against measurement was too wide."]}, "run_times": {"relaxation_and_ground_state": ["The learned potential PET-OMat, first guess at the structure, which DFT may not use (12 atoms): 8 s on 4 vCPUs (AMD EPYC).", "r²SCAN+U single point, 13 runs (12 atoms): from 8 s (36 k-points, spin-polarised, light settings) to 28 s (288 k-points, spin-polarised) on 4 vCPUs (AMD EPYC), summing to 3.5 min.", "r²SCAN+U single point, 9 runs (24 atoms, spin-polarised): from 9 s (72 k-points, light settings) to 37 s (96 k-points, light settings) on 16 vCPUs, summing to 2.4 min.", "r²SCAN+U search for the lowest filling of the orbitals, 2 runs (12 atoms, 3×3×3 k-mesh, spin-polarised, light settings): 8 s each on 4 vCPUs (AMD EPYC).", "r²SCAN+U relaxation (12 atoms, 144 k-points, spin-polarised, 6 steps): 13 s on 16 vCPUs (AMD EPYC).", "r²SCAN+U single point with band energies, 2 runs (12 atoms, 288 k-points, spin-polarised): 11 s (bands at 8 k-points) and 13 s (bands at 144 k-points) on 16 vCPUs (AMD EPYC).", "r²SCAN+U single point with band energies (12 atoms, 96 k-points, bands at 12 k-points, spin-polarised): 12 s on 4 vCPUs (AMD EPYC).", "r²SCAN+U+SOC single point with band energies (12 atoms, 96 k-points, bands at 12 k-points): 34 s on 16 vCPUs (AMD EPYC).", "Together these used 73 vCPU-minutes."]}}